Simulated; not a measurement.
{"formula": "La2Ga2Ge", "space_group": "Cmcm", "property": "electric field gradients and quadrupole couplings", "method": {"name": "r²SCAN", "program": "dft", "known_error": "In our tests on 74 crystals, none a known magnet or with a U, 83 quadrupole couplings lay typically 10% from the measured ones, but small ones can be far off, and in four salts with nearly degenerate d orbitals Fe's Mössbauer splittings were mostly 1.6 to 3 times too large."}, "notes": ["The gradients are for atoms at rest. Vzz is the tensor's principal value of largest size. A coupling is the size of eQVzz/h, for the isotope's tabulated quadrupole moment Q (Stone, IAEA, INDC(NDS)-0833, 2021). A site's number counts its element's sites in the structure's order.", "The gradients are those of the magnetic state, whose order, uneven filling of the orbitals or slight distortion can give a site a gradient or an asymmetry that the structure's symmetry forbids. Where it makes a site's atoms differ, the largest is given. An NQR line leaves out the hyperfine field of that order, which would split it.", "The remaining notes are on the crystal's structure and ground state.", "r²SCAN can give a metal moments that are too large, or that the real one lacks, and can choose the wrong order."], "caution": "Some of these results are doubtful; see the notes after them.", "values": {"sites": {"La1": {"Vzz_1e21_V_per_m2": -2.59, "asymmetry": 0.41, "isotope": "139La", "quadrupole_coupling_size_MHz": 12.9, "highest_NQR_line_MHz": 2.72}, "La2": {"Vzz_1e21_V_per_m2": -2.19, "asymmetry": 0.21, "isotope": "139La", "quadrupole_coupling_size_MHz": 10.9, "highest_NQR_line_MHz": 2.33}, "Ga1": {"Vzz_1e21_V_per_m2": 4.51, "asymmetry": 0.99, "isotope": "69Ga", "quadrupole_coupling_size_MHz": 18.6, "highest_NQR_line_MHz": 10.7}, "Ga2": {"Vzz_1e21_V_per_m2": -1.49, "asymmetry": 0.56, "Vzz_axis": "along a", "isotope": "69Ga", "quadrupole_coupling_size_MHz": 6.17, "highest_NQR_line_MHz": 3.24}, "Ge": {"Vzz_1e21_V_per_m2": -6.87, "asymmetry": 0.55, "isotope": "73Ge", "quadrupole_coupling_size_MHz": 32.5, "highest_NQR_line_MHz": 5.29}}}, "structure": {"cell": {"a": 4.233, "b": 26.473, "c": 4.47}, "sites": [["La", "4c", 0, 0.0719, 0.25], ["La", "4c", 0, 0.7034, 0.25], ["Ga", "4c", 0, 0.3841, 0.25], ["Ga", "4c", 0, 0.4777, 0.25], ["Ge", "4c", 0, 0.8282, 0.25]], "relaxed_in": "r²SCAN", "starting_structure": "a guess, made by putting other elements into another crystal's structure, and relaxing or resizing it with learned potentials"}, "ground_state": {"method": "r²SCAN", "program": "dft", "energy_above_hull_meV_per_atom": 10, "magnetic_order": "antiferromagnetic", "kind_of_order_is_decided_in_this_method": false}, "notes_on_the_results": {"notes": ["By Löwdin's projections, Ga1's p orbital along the axis of Vzz holds 0.68 electrons, and the two across it 0.81 each on average; Ga2's p orbital along the axis of Vzz holds 0.84 electrons, and the two across it 0.74 each on average. These counts move charge from anions to cations, so they compare only between sites with like neighbours, and to about 0.03 electron. In our tests an imbalance of under 0.2 electron followed the gradient poorly.", "At La1, La2 and Ge, a coarser mesh of k-points may change the gradient by up to a quarter, or by 0.04 × 10²¹ V/m² where it is small.", "Where the asymmetry is near 1, Vzz's sign and axis say little.", "The remaining notes are on the crystal's structure and ground state.", "The magnetic order is undecided, since the lowest states are too close to rank with confidence."]}, "run_times": {"this_property": ["r²SCAN single point with electric field gradients, 2 runs (20 atoms, spin-polarised): 83 s (180 k-points) and 1.7 min (396 k-points) on 16 vCPUs (AMD EPYC).", "r²SCAN single point (20 atoms, 240 k-points, spin-polarised): 1.9 min on 16 vCPUs (AMD EPYC).", "Together these used 79 vCPU-minutes."]}}